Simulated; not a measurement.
{"series": "tmm* → CH2C(CH)CH2* + H* (tmm is trimethylenemethane, C4H6), on the clean faces of conductors", "what_changes": "the face", "about": "These values are gathered from the members' own records, and the series may have further members that aren't given here. A pair of members is compared in the methods that have both. The methods disagree on it if two put it in opposite orders, each by more than any stated margin, and it's otherwise too close to tell if one is within that margin. Signs are counted likewise. A percentage is null where the mean size is within the margin. Agreement between methods doesn't show that they're right.", "quantities": [{"quantity": "the reaction's energy, in eV", "methods_and_checks": ["Plane-wave PAW DFT. rev-vdW-DF2 made the structures and vibrations, from starts that learned potentials proposed, and r²SCAN+rVV10, optB88-vdW and RPBE are single points on those structures. optB88-vdW is close kin to rev-vdW-DF2, so their agreement shows little, and RPBE has no dispersion, so it binds large fragments too weakly. A star marks what is adsorbed. Each fragment is alone in its cell on a clean face, where a film that grows is crowded and rough. Energies are electronic, with no zero-point energy unless they say so. Against 9 binding energies of H, O and small molecules on Ru, Rh and Ir, derived from measurements, the mean absolute error was 0.33 eV (29% of the mean size) in rev-vdW-DF2, 0.49 (43%) in r²SCAN+rVV10, 0.33 (29%) in optB88-vdW and 0.29 (25%) in RPBE. In rev-vdW-DF2, all of them were too strong. RPBE's error is mostly that of NH₃ and two alkanes, which it binds too weakly or not at all. In rev-vdW-DF2, 7 differences between them of over 0.2 eV (0.61 on average) were 25% off, and 100% had the right sign. So rev-vdW-DF2 missed our pass mark (0.2 eV and 25%, with differences under 50% off and 85% right in sign). Trends between faces are barely tested. No measured case had a halogen, a precursor or a large ligand, or was on Mo or a compound."], "members": [{"member": "CsCl-type RuSi(110)", "rev-vdW-DF2": 0.55, "r²SCAN+rVV10": 0.56, "optB88-vdW": 0.7, "RPBE": 0.73}, {"member": "HfN(100)", "rev-vdW-DF2": 0.86, "r²SCAN+rVV10": 0.62, "optB88-vdW": 0.74, "RPBE": 0.84}, {"member": "Mo(111)", "rev-vdW-DF2": 0.0, "r²SCAN+rVV10": -0.05, "optB88-vdW": 0.08, "RPBE": 0.12}, {"member": "NiAl(100)", "rev-vdW-DF2": -0.15, "r²SCAN+rVV10": -0.16, "optB88-vdW": -0.2, "RPBE": -0.05}, {"member": "Ni₂Al₃(10-11)", "rev-vdW-DF2": 0.32, "r²SCAN+rVV10": 0.34, "optB88-vdW": 0.28, "RPBE": 0.4}, {"member": "Ru(0001)", "rev-vdW-DF2": 0.2, "r²SCAN+rVV10": 0.14, "optB88-vdW": 0.34, "RPBE": 0.33}, {"member": "Ru(10-11)", "rev-vdW-DF2": -0.13, "r²SCAN+rVV10": -0.21, "optB88-vdW": -0.04, "RPBE": -0.05}, {"member": "Ru(10-15)", "rev-vdW-DF2": -0.32, "r²SCAN+rVV10": -0.43, "optB88-vdW": -0.13, "RPBE": -0.06}, {"member": "RuAl(100)", "rev-vdW-DF2": 0.74, "r²SCAN+rVV10": 0.96, "optB88-vdW": 0.68, "RPBE": 0.78}, {"member": "RuAl(110)", "rev-vdW-DF2": 0.0, "r²SCAN+rVV10": -0.18, "optB88-vdW": 0.09, "RPBE": 0.11}, {"member": "tetragonal MoSi₂(112)", "rev-vdW-DF2": 0.1, "r²SCAN+rVV10": -0.01, "optB88-vdW": 0.15, "RPBE": 0.3}, {"member": "tetragonal WSi₂(112)", "rev-vdW-DF2": 0.12, "r²SCAN+rVV10": 0.01, "optB88-vdW": 0.18, "RPBE": 0.32}, {"member": "β-Mo₂N(001)", "note": "tmm* had the program's warning on its electronic state: density in vacuum. CH2C(CH)CH2* had the program's warning on its electronic state: density in vacuum.", "rev-vdW-DF2": -0.02, "r²SCAN+rVV10": 0.01, "optB88-vdW": 0.08, "RPBE": 0.07}, {"member": "ε-TaN(10-11)", "rev-vdW-DF2": -0.26, "r²SCAN+rVV10": -0.29, "optB88-vdW": -0.26, "RPBE": -0.18}, {"member": "η₂-CuAl(001)", "rev-vdW-DF2": 0.92, "r²SCAN+rVV10": 1.0, "optB88-vdW": 0.87, "RPBE": 1.03}, {"member": "θ-CuAl₂(001)", "note": "CH2C(CH)CH2* moves an atom of the slab by 0.87 Å, so it doesn't simply lie on the face as that was cut.", "rev-vdW-DF2": 0.76, "r²SCAN+rVV10": 0.96, "optB88-vdW": 0.67, "RPBE": 0.81}], "agreement": {"margin": 0.05, "all methods but RPBE": {"on_each_member's_sign": {"agree": 10, "disagree": 1, "too_close_to_tell": 5}, "on_each_pair's_order": {"agree": 99, "disagree": 5, "too_close_to_tell": 16}}, "all methods": {"on_each_member's_sign": {"agree": 9, "disagree": 1, "too_close_to_tell": 6}, "on_each_pair's_order": {"agree": 96, "disagree": 5, "too_close_to_tell": 19}}, "r²SCAN+rVV10 against rev-vdW-DF2": {"on_each_member's_sign": {"agree": 11, "disagree": 0, "too_close_to_tell": 5}, "on_each_pair's_order": {"agree": 105, "disagree": 2, "too_close_to_tell": 13}, "mean_difference": -0.0263, "mean_absolute_difference_as_percent_of_the_mean_size": 28.3, "mean_absolute_difference_in_changes_between_members_as_percent_of_their_mean_size": 29.2}, "optB88-vdW against rev-vdW-DF2": {"on_each_member's_sign": {"agree": 12, "disagree": 0, "too_close_to_tell": 4}, "on_each_pair's_order": {"agree": 108, "disagree": 3, "too_close_to_tell": 9}, "mean_difference": 0.0337, "mean_absolute_difference_as_percent_of_the_mean_size": 25.0, "mean_absolute_difference_in_changes_between_members_as_percent_of_their_mean_size": 23.1}, "RPBE against rev-vdW-DF2": {"on_each_member's_sign": {"agree": 11, "disagree": 0, "too_close_to_tell": 5}, "on_each_pair's_order": {"agree": 107, "disagree": 1, "too_close_to_tell": 12}, "mean_difference": 0.113, "mean_absolute_difference_as_percent_of_the_mean_size": 33.9, "mean_absolute_difference_in_changes_between_members_as_percent_of_their_mean_size": 16.5}}}, {"quantity": "the barrier, as the rise from the reactants to the highest of them, the top and the products, in eV", "methods_and_checks": ["Plane-wave PAW DFT. rev-vdW-DF2 made the structures and vibrations, from starts that learned potentials proposed, and r²SCAN+rVV10, optB88-vdW and RPBE are single points on those structures. optB88-vdW is close kin to rev-vdW-DF2, so their agreement shows little, and RPBE has no dispersion, so it binds large fragments too weakly. A star marks what is adsorbed. Each fragment is alone in its cell on a clean face, where a film that grows is crowded and rough. Energies are electronic, with no zero-point energy unless they say so. Against 15 barriers of small molecules on Ru, Rh, Ir and NiAl, derived from measurements (three are those of functionals that match molecular beams, one of them RPBE), the mean absolute error was 0.41 eV (46% of the mean size) in rev-vdW-DF2, 0.50 (55%) in r²SCAN+rVV10, 0.35 (39%) in optB88-vdW and 0.16 (18%) in RPBE. On average rev-vdW-DF2 put the 7 from the gas 0.56 eV (77%) too low, the 5 splittings on the surface 0.29 eV (31%) too low and the 3 recombinations 0.28 eV (22%) too high. In rev-vdW-DF2, 29 differences between them of over 0.2 eV (0.87 on average) were 58% off, and 86% had the right sign. So rev-vdW-DF2 missed our pass mark (0.2 eV and 25%, with differences under 50% off and 85% right in sign). RPBE met it. Trends between faces are barely tested. No measured case had a halogen, a precursor or a large ligand, or was on Mo or a silicide."], "members": [{"member": "CsCl-type RuSi(110)", "rev-vdW-DF2": 1.08, "r²SCAN+rVV10": 1.05, "optB88-vdW": 1.22, "RPBE": 1.32}, {"member": "HfN(100)", "rev-vdW-DF2": 1.57, "r²SCAN+rVV10": 1.56, "optB88-vdW": 1.52, "RPBE": 1.68}, {"member": "Mo(111)", "rev-vdW-DF2": 0.87, "r²SCAN+rVV10": 0.93, "optB88-vdW": 0.95, "RPBE": 1.02}, {"member": "NiAl(100)", "rev-vdW-DF2": 1.51, "r²SCAN+rVV10": 1.6, "optB88-vdW": 1.53, "RPBE": 1.65}, {"member": "Ni₂Al₃(10-11)", "rev-vdW-DF2": 1.9, "r²SCAN+rVV10": 2.02, "optB88-vdW": 1.94, "RPBE": 2.03}, {"member": "Ru(0001)", "rev-vdW-DF2": 0.77, "r²SCAN+rVV10": 0.75, "optB88-vdW": 0.91, "RPBE": 0.88}, {"member": "Ru(10-11)", "rev-vdW-DF2": 0.47, "r²SCAN+rVV10": 0.49, "optB88-vdW": 0.53, "RPBE": 0.48}, {"member": "Ru(10-15)", "rev-vdW-DF2": 0.62, "r²SCAN+rVV10": 0.61, "optB88-vdW": 0.71, "RPBE": 0.84}, {"member": "RuAl(100)", "rev-vdW-DF2": 1.56, "r²SCAN+rVV10": 1.58, "optB88-vdW": 1.64, "RPBE": 1.68}, {"member": "RuAl(110)", "rev-vdW-DF2": 0.51, "r²SCAN+rVV10": 0.42, "optB88-vdW": 0.61, "RPBE": 0.62}, {"member": "tetragonal MoSi₂(112)", "rev-vdW-DF2": 1.25, "r²SCAN+rVV10": 1.25, "optB88-vdW": 1.33, "RPBE": 1.44}, {"member": "tetragonal WSi₂(112)", "rev-vdW-DF2": 1.27, "r²SCAN+rVV10": 1.28, "optB88-vdW": 1.37, "RPBE": 1.46}, {"member": "β-Mo₂N(001)", "note": "tmm* had the program's warning on its electronic state: density in vacuum. CH2C(CH)CH2* had the program's warning on its electronic state: density in vacuum. The top had the program's warning on its electronic state: density in vacuum.", "rev-vdW-DF2": 0.61, "r²SCAN+rVV10": 0.62, "optB88-vdW": 0.67, "RPBE": 0.67}, {"member": "ε-TaN(10-11)", "rev-vdW-DF2": 0.9, "r²SCAN+rVV10": 0.96, "optB88-vdW": 0.97, "RPBE": 0.95}, {"member": "η₂-CuAl(001)", "rev-vdW-DF2": 1.86, "r²SCAN+rVV10": 1.88, "optB88-vdW": 1.94, "RPBE": 2.03}, {"member": "θ-CuAl₂(001)", "note": "CH2C(CH)CH2* moves an atom of the slab by 0.87 Å, so it doesn't simply lie on the face as that was cut. The top moves an atom of the slab by 0.86 Å, so it doesn't simply lie on the face as that was cut.", "rev-vdW-DF2": 1.88, "r²SCAN+rVV10": 2.06, "optB88-vdW": 1.82, "RPBE": 1.95}], "agreement": {"margin": 0.05, "all methods but RPBE": {"on_each_member's_sign": {"agree": 16, "disagree": 0}, "on_each_pair's_order": {"agree": 109, "disagree": 2, "too_close_to_tell": 9}}, "all methods": {"on_each_member's_sign": {"agree": 16, "disagree": 0}, "on_each_pair's_order": {"agree": 107, "disagree": 2, "too_close_to_tell": 11}}, "r²SCAN+rVV10 against rev-vdW-DF2": {"on_each_member's_sign": {"agree": 16, "disagree": 0}, "on_each_pair's_order": {"agree": 110, "disagree": 0, "too_close_to_tell": 10}, "mean_difference": 0.0269, "mean_absolute_difference_as_percent_of_the_mean_size": 4.0, "mean_absolute_difference_in_changes_between_members_as_percent_of_their_mean_size": 11.8}, "optB88-vdW against rev-vdW-DF2": {"on_each_member's_sign": {"agree": 16, "disagree": 0}, "on_each_pair's_order": {"agree": 109, "disagree": 0, "too_close_to_tell": 11}, "mean_difference": 0.0644, "mean_absolute_difference_as_percent_of_the_mean_size": 6.7, "mean_absolute_difference_in_changes_between_members_as_percent_of_their_mean_size": 10.1}, "RPBE against rev-vdW-DF2": {"on_each_member's_sign": {"agree": 16, "disagree": 0}, "on_each_pair's_order": {"agree": 108, "disagree": 0, "too_close_to_tell": 12}, "mean_difference": 0.129, "mean_absolute_difference_as_percent_of_the_mean_size": 11.1, "mean_absolute_difference_in_changes_between_members_as_percent_of_their_mean_size": 12.4}}}]}